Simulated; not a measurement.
{"material": "amorphous Sb₁₇Ge₁₃Te₅₉Se₁₁", "nominal_atomic_percent": {"Ge": 13.0, "Sb": 17.0, "Se": 11.0, "Te": 59.0}, "how_its_cells_were_made": "A learned potential (a NEP) cooled 6 melts of about 100 atoms (starting temperature 1200 K) at 0.7 K/ps, under 0.3 GPa, and another, PET-MAD, annealed them. VASP, in r²SCAN+rVV10 without spin, then relaxed each glass's atoms and volume at 0 K. The melts were cooled under a load, which was chosen to bring six trial glasses near their measured densities. So fast a quench leaves more disorder than a real glass has, and the composition may really crystallise or unmix.", "cell": "Number 1 of 6. One cell's values scatter about the glass's.", "atoms_in_the_cell": {"Ge": 13, "Sb": 16, "Se": 11, "Te": 58}, "structure": {"method": "A learned potential's quench, last relaxed in r²SCAN+rVV10 by our DFT code.", "cubic_cell_side_angstrom": 14.995, "positions_angstrom": {"Ge": [[12.35, 5.88, 11.48], [14.71, 9.44, 5.93], [10.2, 14.83, 14.0], [12.29, 3.22, 4.72], [5.48, 14.47, 3.36], [1.06, 11.86, 3.69], [13.42, 14.06, 14.82], [11.33, 1.2, 2.5], [14.68, 10.59, 14.0], [14.69, 8.27, 9.59], [8.72, 9.66, 9.29], [13.43, 2.18, 12.07], [14.28, 7.78, 1.23]], "Sb": [[4.49, 4.08, 4.63], [5.35, 11.02, 10.96], [0.83, 14.34, 7.21], [13.47, 5.66, 7.37], [5.08, 2.79, 8.13], [4.61, 2.3, 12.71], [1.77, 14.42, 11.72], [10.2, 4.07, 13.93], [6.25, 12.05, 0.57], [3.3, 6.99, 11.94], [9.02, 3.85, 7.98], [12.62, 13.21, 5.2], [2.92, 1.23, 1.03], [9.78, 10.94, 12.65], [7.02, 5.42, 11.44], [5.34, 10.82, 4.27]], "Se": [[14.53, 14.73, 10.4], [12.95, 2.95, 2.41], [12.02, 13.38, 13.03], [9.55, 7.71, 8.26], [0.4, 6.91, 14.26], [10.1, 6.1, 12.22], [4.09, 0.02, 14.03], [13.26, 9.05, 7.78], [10.98, 1.2, 4.86], [12.88, 8.18, 11.18], [4.47, 4.85, 10.95]], "Te": [[10.59, 11.41, 9.73], [4.27, 8.62, 9.8], [13.46, 4.6, 13.43], [14.68, 1.62, 8.49], [7.59, 2.86, 10.32], [11.83, 13.72, 1.88], [8.18, 13.24, 12.94], [10.4, 6.25, 1.42], [8.99, 4.26, 2.79], [3.73, 8.59, 5.2], [7.73, 9.14, 11.69], [8.68, 14.63, 7.09], [8.96, 10.56, 0.6], [7.33, 4.3, 14.06], [10.62, 1.19, 8.21], [14.43, 1.39, 14.51], [1.43, 8.67, 2.49], [4.9, 14.27, 5.9], [1.8, 10.96, 6.29], [10.21, 11.86, 6.56], [6.94, 10.83, 7.64], [12.63, 9.55, 0.23], [3.82, 5.49, 1.24], [7.92, 8.22, 1.65], [3.29, 1.48, 6.2], [5.46, 1.82, 2.24], [14.22, 11.52, 11.6], [7.64, 13.08, 3.15], [5.51, 14.93, 9.99], [5.23, 7.37, 13.9], [13.44, 12.91, 7.82], [0.97, 6.15, 9.02], [13.44, 10.7, 3.98], [0.24, 14.53, 4.42], [7.97, 13.56, 9.69], [12.9, 6.63, 3.15], [12.17, 4.23, 9.45], [4.11, 11.45, 13.39], [2.53, 1.95, 10.79], [7.28, 6.41, 7.98], [9.15, 1.93, 1.22], [7.18, 2.67, 6.13], [0.53, 12.65, 0.36], [7.4, 9.07, 5.52], [5.31, 6.7, 3.63], [9.87, 10.07, 4.49], [10.65, 1.8, 12.13], [3.4, 13.03, 9.6], [2.63, 3.59, 14.34], [0.46, 7.17, 4.75], [3.98, 5.24, 7.19], [14.61, 3.43, 5.96], [10.9, 5.22, 5.64], [5.29, 9.57, 1.71], [1.35, 10.12, 10.46], [3.72, 12.97, 2.14], [2.06, 4.23, 3.13], [1.86, 9.08, 14.32]]}}, "density": {"method": "The volume that VASP's r²SCAN+rVV10 gave after the learned potential's quench.", "known_error": "It was about 4% under the measured density in 32 chalcogenide glasses and films.", "g_per_cm3": 5.5}, "thermal_conductivity": {"method": "Calculated by the harmonic theory of Allen and Feldman, in r²SCAN+rVV10 without spin, by our plane-wave PAW DFT code. That relaxed the cell's atoms again at its volume, to 0.003 eV/Å, and found its force constants by perturbation theory, at 300 eV and Γ. They were interpolated to 4×4×4 wavevectors. The long-ranged forces of the Born charges are left out in this cell, and the levels there are smeared by 0.05 eV. A mode's diffusivity sums its couplings to the others by the heat flux, and we gave that sum's delta function a Gaussian's standard deviation of 0.29 meV, which is four spacings of the lower half of the modes. The modes have Bose–Einstein statistics, and the structure is frozen at every temperature. Anharmonicity, the long free paths of sound waves, any electrons' heat and a film's interfaces are left out.", "known_error": "It usually reads low, and it failed its check on changes. For about 35 chalcogenide glasses and films at room temperature, it gave a median of about 0.75 of the measured value, and 0.6 to 1.15 for eight in ten. Most bulk selenides read about 0.7, as did Ge₂Sb₂Te₅, the best-measured film, while one laboratory's films and two Te-rich glasses mostly read high. It followed the changes among bulk Ge–Ga–Se glasses, but among like tellurides it did worse than assuming none. Other temperatures are unchecked, and many such glasses soften or crystallise below 600 K.", "cautions": ["Some of these results are doubtful; see the notes after them."], "at_300_k_w_per_m_k": 0.138, "along_x_y_and_z_at_300_k_w_per_m_k": [0.113, 0.141, 0.16], "by_temperature_w_per_m_k": {"100 K": 0.13, "150 K": 0.135, "200 K": 0.137, "250 K": 0.138, "300 K": 0.138, "400 K": 0.139, "500 K": 0.139, "600 K": 0.139}, "notes_on_the_results": {"cautions": ["In this cell, some interpolated modes away from Γ are imaginary, and are left out.", "Its response to a field was very uneven, or off by over 10% by the program's estimate, so it was run again without the field."]}}, "run_times": ["r²SCAN+rVV10 relaxation, perturbation theory with a field and Allen–Feldman sums in our DFT code (98 atoms): 3,045 s on 16 vCPUs (AMD EPYC).", "r²SCAN+rVV10 relaxation, perturbation theory and Allen–Feldman sums in our DFT code (98 atoms): 3,041 s on 16 vCPUs (AMD EPYC)."]}